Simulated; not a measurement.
{"material": "amorphous B₀.₆Al₀.₄O₁.₅ on InP", "family": "amorphous insulators on silicon, germanium and other cubic channels", "design": {"channel": "InP", "host": "B", "guest": "Al", "share": 0.4, "nitrogen": 0}, "what": "one cell of amorphous B₀.₆Al₀.₄O₁.₅", "formula": "Al20B30O75", "method": "Quenched from the melt with the learned potential PET-MAD, which also gave the vibrations, and relaxed with its cell in r²SCAN (our DFT code). The gap with vibrations is from one snapshot, so its difference from the gap at rest is noisy. A gap is at Γ. It passes over one filled level for every 20 anions, and up to as many empty ones that are spread over fewer than ten atoms. The optical permittivity is from r²SCAN in VASP.", "check_against_measurements": {"summary": "This method failed its check, against internal photoemission from one group on 12 channels and photoemission from seven groups on silicon. Between channels, a change in the insulator's conduction edge over the channel's valence edge was 0.68 eV off (root mean square), where 0.5 was allowed and predicting no change gives 0.70. A change of insulator was 0.69 eV off for electrons, against 0.64, and 0.87 for holes, against 0.92. Without silica, both were about twice as far off as predicting no change. Against internal photoemission, the conduction edges of insulators other than silica lay 0.5 eV too low on silicon, on average, and 0.5 eV too high on germanium. Barriers for holes were 0.7 eV too high on average, and Al₂O₃'s and HfO₂'s on silicon 0.9 to 2.3 eV too high. Nine of the alloy channels weren't compared, SiGe among them. The channel's gap, which the barrier for electrons subtracts, is unchecked, as are the density, the permittivity and the bonds.", "properties": {}}, "caveats": ["By our own rule, a cell is partly crystallised if its cations' strongest Bragg peak is over half a perfect crystal's. Glassy ones have 0.15 to 0.4 of it, and some lie between.", "The hybrid's gaps of these glasses can miss those of real films by about 2 eV either way. Silica's is 9.9 eV against a measured 8.9 (Afanas'ev and Stesmans, 2000)."], "quench_ps": 14.7, "partly_crystallised": false, "density_g_cm3": 2.116, "optical_permittivity_zz": 2.238, "gap_ev": {"r2scan": 5.26, "hse06": 6.422, "dielectric_dependent_pbe0": 9.221, "dielectric_dependent_pbe0_with_vibrations": 8.863}, "cations": {"Al": {"anions_around": 4.3, "median_bond_angstrom": 1.792}, "B": {"anions_around": 3.033, "median_bond_angstrom": 1.364}}, "largest_force_left_ev_angstrom": 0.039, "structure_from_learned_potential": {"lattice_angstrom": [[11.703, 0.0, 0.0], [0.0, 11.703, 0.0], [0.0, 0.0, 11.703]], "sites_fractional": [["Al", 0.0536, 0.0686, 0.2625], ["O", 0.7062, 0.5994, 0.3231], ["O", 0.9777, 0.5386, 0.5939], ["O", 0.5673, 0.9533, 0.0056], ["B", 0.5584, 0.8382, 0.6302], ["O", 0.9256, 0.1647, 0.2332], ["O", 0.2618, 0.7311, 0.735], ["Al", 0.5793, 0.5873, 0.0495], ["O", 0.9983, 0.3235, 0.7342], ["B", 0.3434, 0.3159, 0.5118], ["B", 0.9962, 0.7105, 0.3544], ["O", 0.1142, 0.0188, 0.6489], ["O", 0.3655, 0.4294, 0.1968], ["Al", 0.4502, 0.8051, 0.4045], ["O", 0.3094, 0.9694, 0.6559], ["B", 0.8413, 0.1593, 0.3196], ["O", 0.2062, 0.62, 0.574], ["O", 0.6901, 0.0918, 0.862], ["O", 0.5879, 0.509, 0.1852], ["O", 0.1029, 0.9518, 0.838], ["O", 0.5583, 0.264, 0.2421], ["B", 0.2949, 0.3866, 0.1195], ["O", 0.2368, 0.4561, 0.0414], ["B", 0.2884, 0.3001, 0.8277], ["O", 0.525, 0.8589, 0.5254], ["Al", 0.8465, 0.0807, 0.8227], ["O", 0.9178, 0.4, 0.4545], ["O", 0.5964, 0.7304, 0.1047], ["B", 0.3281, 0.8547, 0.0828], ["O", 0.1483, 0.9549, 0.318], ["Al", 0.7168, 0.5745, 0.6376], ["B", 0.7988, 0.6302, 0.3872], ["O", 0.5067, 0.123, 0.675], ["Al", 0.9484, 0.2983, 0.1566], ["Al", 0.7596, 0.8261, 0.7679], ["O", 0.4523, 0.5689, 0.9848], ["B", 0.4973, 0.6416, 0.6488], ["B", 0.9056, 0.4572, 0.5551], ["O", 0.2713, 0.0708, 0.428], ["O", 0.9959, 0.9535, 0.1777], ["B", 0.9812, 0.159, 0.4786], ["B", 0.8755, 0.3916, 0.9595], ["B", 0.2031, 0.9456, 0.621], ["O", 0.8682, 0.0799, 0.9769], ["O", 0.8014, 0.4405, 0.6151], ["Al", 0.7472, 0.3406, 0.7196], ["O", 0.3628, 0.9234, 0.9916], ["Al", 0.1104, 0.4042, 0.9711], ["O", 0.695, 0.5412, 0.9711], ["B", 0.2823, 0.652, 0.6518], ["O", 0.0714, 0.7314, 0.2734], ["O", 0.8448, 0.9448, 0.7646], ["O", 0.4127, 0.6648, 0.4259], ["O", 0.4399, 0.2686, 0.5548], ["B", 0.078, 0.7951, 0.5606], ["O", 0.8945, 0.6577, 0.3276], ["B", 0.5134, 0.7795, 0.183], ["O", 0.6976, 0.7809, 0.891], ["Al", 0.1793, 0.4815, 0.5291], ["O", 0.633, 0.909, 0.6931], ["O", 0.7946, 0.6345, 0.5028], ["O", 0.5461, 0.8045, 0.2875], ["Al", 0.6653, 0.834, 0.0192], ["O", 0.1337, 0.7552, 0.892], ["Al", 0.1124, 0.8539, 0.2061], ["O", 0.5708, 0.5756, 0.5819], ["B", 0.6176, 0.5353, 0.2977], ["Al", 0.4982, 0.3936, 0.2417], ["O", 0.3373, 0.4328, 0.4922], ["O", 0.0084, 0.7436, 0.4699], ["O", 0.6667, 0.5016, 0.7664], ["O", 0.9743, 0.4496, 0.9428], ["O", 0.1669, 0.3352, 0.8442], ["O", 0.6652, 0.1542, 0.113], ["O", 0.2241, 0.579, 0.861], ["O", 0.0808, 0.2901, 0.0743], ["O", 0.1546, 0.1333, 0.1787], ["O", 0.3366, 0.8918, 0.3638], ["O", 0.7658, 0.926, 0.0789], ["O", 0.5444, 0.4723, 0.3702], ["O", 0.8816, 0.1263, 0.4255], ["B", 0.0691, 0.0257, 0.7556], ["B", 0.7123, 0.49, 0.8726], ["O", 0.3902, 0.5962, 0.6488], ["B", 0.4638, 0.9594, 0.9515], ["B", 0.0044, 0.4194, 0.3722], ["B", 0.2051, 0.6902, 0.8303], ["O", 0.0823, 0.1496, 0.4081], ["O", 0.9776, 0.3916, 0.2637], ["O", 0.2802, 0.2705, 0.109], ["B", 0.1091, 0.3538, 0.7345], ["B", 0.5251, 0.2337, 0.6297], ["O", 0.1071, 0.46, 0.403], ["O", 0.2993, 0.1951, 0.783], ["O", 0.9837, 0.8541, 0.9711], ["O", 0.174, 0.8587, 0.5455], ["O", 0.8325, 0.2106, 0.7247], ["O", 0.9965, 0.1178, 0.7771], ["O", 0.217, 0.8524, 0.1059], ["O", 0.4628, 0.0093, 0.8425], ["O", 0.1727, 0.3964, 0.6524], ["Al", 0.595, 0.0353, 0.7658], ["Al", 0.3692, 0.0754, 0.7371], ["O", 0.7971, 0.6969, 0.6931], ["O", 0.7315, 0.1852, 0.3047], ["B", 0.9556, 0.2147, 0.6984], ["O", 0.8493, 0.3317, 0.053], ["Al", 0.7129, 0.0608, 0.0132], ["O", 0.2431, 0.2603, 0.4816], ["Al", 0.9125, 0.9536, 0.0506], ["Al", 0.9209, 0.6797, 0.5985], ["B", 0.2017, 0.1598, 0.4426], ["Al", 0.452, 0.5378, 0.4793], ["O", 0.3667, 0.3748, 0.8605], ["O", 0.0214, 0.7757, 0.658], ["O", 0.7912, 0.3951, 0.8678], ["O", 0.5307, 0.7411, 0.6943], ["O", 0.617, 0.2922, 0.6602], ["Al", 0.3367, 0.5081, 0.9265], ["O", 0.4057, 0.7901, 0.1405], ["B", 0.1729, 0.2267, 0.1203], ["O", 0.9918, 0.1942, 0.5836], ["B", 0.6513, 0.2005, 0.2155], ["B", 0.0719, 0.8538, 0.898], ["B", 0.2541, 0.9666, 0.3714]]}, "structure_after_r2scan": {"lattice_angstrom": [[11.678, 0.079, -0.274], [0.079, 11.791, -0.095], [-0.274, -0.095, 11.772]], "sites_fractional": [["Al", 0.0576, 0.0732, 0.2673], ["O", 0.7105, 0.6071, 0.3053], ["O", 0.9711, 0.5344, 0.5941], ["O", 0.5713, 0.9445, 0.0058], ["B", 0.5635, 0.8402, 0.6226], ["O", 0.9262, 0.1662, 0.2351], ["O", 0.2672, 0.7317, 0.729], ["Al", 0.5797, 0.5826, 0.042], ["O", 0.9874, 0.3191, 0.7271], ["B", 0.3505, 0.3203, 0.5082], ["B", 0.9969, 0.7172, 0.3529], ["O", 0.1129, 0.999, 0.6806], ["O", 0.3678, 0.4332, 0.1872], ["Al", 0.4604, 0.8078, 0.3943], ["O", 0.3099, 0.9723, 0.6539], ["B", 0.8447, 0.165, 0.3196], ["O", 0.1972, 0.6163, 0.5743], ["O", 0.6951, 0.0845, 0.868], ["O", 0.5903, 0.505, 0.1737], ["O", 0.0974, 0.9664, 0.8786], ["O", 0.5583, 0.2647, 0.2273], ["B", 0.2933, 0.3873, 0.1131], ["O", 0.2305, 0.4529, 0.0323], ["B", 0.2805, 0.2932, 0.83], ["O", 0.543, 0.8594, 0.5144], ["Al", 0.8497, 0.0752, 0.8299], ["O", 0.9027, 0.3932, 0.4574], ["O", 0.5987, 0.726, 0.0968], ["B", 0.3297, 0.8609, 0.0837], ["O", 0.156, 0.962, 0.3245], ["Al", 0.7132, 0.579, 0.6374], ["B", 0.8015, 0.6347, 0.3762], ["O", 0.509, 0.1243, 0.6915], ["Al", 0.9391, 0.2959, 0.1545], ["Al", 0.7643, 0.8258, 0.7681], ["O", 0.451, 0.5621, 0.9767], ["B", 0.4947, 0.6476, 0.6362], ["B", 0.8916, 0.4528, 0.5552], ["O", 0.2794, 0.0812, 0.4337], ["O", 0.0026, 0.9573, 0.1816], ["B", 0.9863, 0.1547, 0.4833], ["B", 0.8667, 0.3867, 0.9515], ["B", 0.2011, 0.9406, 0.6329], ["O", 0.8756, 0.071, 0.9837], ["O", 0.7938, 0.4409, 0.6183], ["Al", 0.7504, 0.3282, 0.7141], ["O", 0.3633, 0.9342, 0.9993], ["Al", 0.1015, 0.3919, 0.9716], ["O", 0.6982, 0.5366, 0.9719], ["B", 0.282, 0.6504, 0.6461], ["O", 0.0743, 0.7414, 0.2796], ["O", 0.8531, 0.9397, 0.7726], ["O", 0.4211, 0.6696, 0.412], ["O", 0.4191, 0.2584, 0.5827], ["B", 0.0757, 0.7939, 0.5643], ["O", 0.8955, 0.666, 0.3202], ["B", 0.5168, 0.7773, 0.1725], ["O", 0.7053, 0.7785, 0.8871], ["Al", 0.1187, 0.4966, 0.5516], ["O", 0.6358, 0.9084, 0.695], ["O", 0.7982, 0.63, 0.4915], ["O", 0.5502, 0.8077, 0.2766], ["Al", 0.6711, 0.8262, 0.0158], ["O", 0.1579, 0.7699, 0.8911], ["Al", 0.1208, 0.8592, 0.2137], ["O", 0.5716, 0.5832, 0.5727], ["B", 0.6244, 0.5378, 0.2838], ["Al", 0.5021, 0.3956, 0.2352], ["O", 0.3768, 0.4209, 0.4681], ["O", 0.0055, 0.7435, 0.4709], ["O", 0.6631, 0.532, 0.7673], ["O", 0.9662, 0.4415, 0.9375], ["O", 0.1574, 0.3286, 0.8437], ["O", 0.6709, 0.1447, 0.1146], ["O", 0.2256, 0.5843, 0.8507], ["O", 0.0745, 0.2902, 0.0811], ["O", 0.1584, 0.1449, 0.1964], ["O", 0.3465, 0.9012, 0.3677], ["O", 0.7748, 0.9165, 0.0772], ["O", 0.5587, 0.4786, 0.3582], ["O", 0.8845, 0.13, 0.4255], ["B", 0.072, 0.0243, 0.7825], ["B", 0.708, 0.4977, 0.8668], ["O", 0.3899, 0.599, 0.6343], ["B", 0.4643, 0.9579, 0.9552], ["B", 0.9855, 0.4168, 0.3738], ["B", 0.2145, 0.6962, 0.8249], ["O", 0.0847, 0.1526, 0.4149], ["O", 0.9546, 0.3901, 0.2655], ["O", 0.2763, 0.2718, 0.1083], ["B", 0.0983, 0.3505, 0.7345], ["B", 0.5183, 0.2338, 0.6442], ["O", 0.0851, 0.4629, 0.4104], ["O", 0.2908, 0.1868, 0.7911], ["O", 0.9967, 0.8372, 0.9846], ["O", 0.1675, 0.8604, 0.5502], ["O", 0.8308, 0.1979, 0.7215], ["O", 0.9988, 0.1196, 0.7903], ["O", 0.2213, 0.8639, 0.114], ["O", 0.4619, 0.0036, 0.8458], ["O", 0.1578, 0.398, 0.6558], ["Al", 0.5941, 0.0279, 0.7749], ["Al", 0.3696, 0.0762, 0.7397], ["O", 0.7962, 0.7028, 0.6818], ["O", 0.7352, 0.1967, 0.3029], ["B", 0.9551, 0.203, 0.7016], ["O", 0.8428, 0.3262, 0.0424], ["Al", 0.7211, 0.0523, 0.0174], ["O", 0.2435, 0.2738, 0.4738], ["Al", 0.9211, 0.9433, 0.0523], ["Al", 0.916, 0.6831, 0.5914], ["B", 0.2069, 0.1697, 0.4443], ["Al", 0.4603, 0.5408, 0.4609], ["O", 0.3578, 0.3701, 0.8591], ["O", 0.0226, 0.7689, 0.659], ["O", 0.7799, 0.3942, 0.8566], ["O", 0.5234, 0.7486, 0.682], ["O", 0.6114, 0.296, 0.6663], ["Al", 0.33, 0.5049, 0.9214], ["O", 0.4076, 0.7843, 0.1276], ["B", 0.1711, 0.2305, 0.1297], ["O", 0.9981, 0.1737, 0.5929], ["B", 0.6535, 0.2013, 0.2109], ["B", 0.0837, 0.8553, 0.9162], ["B", 0.2642, 0.9767, 0.3774]]}, "run_times": ["r²SCAN and HSE06 on the channel's crystal in our DFT code (8 atoms): 28 s on 16 vCPUs (AMD EPYC).", "melt, quench and vibrations of the glass with PET-MAD, 6 runs (125 atoms): 2,730 to 4,845 s each on 4 vCPUs (AMD EPYC).", "r²SCAN relaxation of the glass in our DFT code, 6 runs (125 atoms): 120 to 436 s each on 16 vCPUs (AMD EPYC, Intel Xeon).", "levels of the glass in our DFT code, once with HSE06 and twice with dielectric-dependent PBE0, 6 runs (125 atoms): 251 to 324 s each on 16 vCPUs (AMD EPYC, Intel Xeon).", "melt and quench of the insulator on the channel with PET-MAD, 10 runs (275 atoms): 1,328 to 2,486 s each on 16 vCPUs (AMD EPYC).", "r²SCAN relaxation of the stack in our DFT code, 10 runs (275 atoms): 223 to 358 s each on 16 vCPUs (AMD EPYC, Intel Xeon)."]}